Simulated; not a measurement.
{"material": "amorphous Ge₂₄As₁₄Sb₆Te₅₆", "family": "selector and phase-change alloys", "design": {"base": "Te", "second": "Sb", "second_percent": 6, "third": "As", "third_percent": 14, "fourth": "Ge", "fourth_percent": 24}, "nominal_atomic_percent": {"As": 14.0, "Ge": 24.0, "Sb": 6.0, "Te": 56.0}, "method": "One cell of this glass, which learned potentials quenched from the melt and DFT then relaxed. One cell's values scatter about the glass's. The melts were cooled under a load, which was chosen to bring six trial glasses near their measured densities. So fast a quench leaves more disorder than a real glass has, and the composition may really crystallise or unmix. VASP then calculated the cells in r²SCAN+rVV10 at one k-point, without spin. A cell counts as relaxed if no force is over 0.15 eV/Å. A learned potential proposes how the ions follow a strain or a field, and directions in which it slides are pinned. That can leave one cell's modulus a fifth too high. The moduli are Voigt's averages, an upper bound. Neighbours are counted within 0.4 Å of the sum of their covalent radii but not across four-membered rings, and their means are over the atoms. The mean bond length averages each kind of bond's median. The formation energy is from the elements' crystals and molecules, whose runs had their own cutoff and k-meshes, with no correction. The electrons' responses are plain r²SCAN's. The spectrum is of independent electrons on a finer mesh, with the empty bands raised by HSE06's shift. Tauc's line is fitted where α is 100,000 to 400,000 per cm. The index is at 1550 nm, from that spectrum alone. The index leaves out the defects' absorption, below the Tauc gap or under 0.25 eV in r²SCAN. A nearly gapless cell's index can be a fifth from the others'.", "check_against_measurements": {"summary": "Against measurements on chalcogenide films and glasses, this method's mean error, and its root-mean-square error in a change, were: density 3% low and 4% (32 cases, and 1 with no value); Young's modulus 14% low and 20% (32 cases); index 7% high and 11% (18 cases); dielectric constant κ 4% high and 24% (8 cases, and 2 with no value); Tauc gap 22% low and 29% (27 cases). Over amorphous materials of all sorts, they were 1% high and 2% for 50 bond lengths, and 1% high and 13% for 53 coordination numbers. Between like materials the Tauc gap did no better than predicting no change. There were too few cases to judge dielectric constant κ. No formation energy or thermal conductivity was compared.", "properties": {"density": {"bar": "met", "least_change_taken_as_resolved": "10%"}, "Young's modulus": {"bar": "missed, with an error in a change of 20%, against a bar of 13% and 44% for predicting no change", "least_change_taken_as_resolved": "22%"}, "refractive index": {"bar": "missed, with an error in a change of 11%, against a bar of 3.5% and 22% for predicting no change", "least_change_taken_as_resolved": "13%"}, "mean bond length": {"bar": "missed, with an error in a change of 2.7% among films, against a bar of 2% and 22% for predicting no change", "least_change_taken_as_resolved": "4%"}, "mean coordination number": {"bar": "missed, with an error in a change of 13% (15% among films), against a bar of 10% and 69% for predicting no change", "least_change_taken_as_resolved": "17%"}}, "failed": {"Tauc gap, between like materials": "an error in a change of 29%, against a bar of 9% and 24% for predicting no change"}}, "atoms_in_the_cell": {"As": 14, "Ge": 24, "Sb": 6, "Te": 56}, "density_g_per_cm3": 5.482, "youngs_modulus_gpa": 25.192, "mean_coordination": 2.76, "mean_bond_length_angstrom": 2.677, "formation_energy_ev_per_atom": 0.054, "bulk_modulus_gpa": 19.44, "shear_modulus_gpa": 9.81, "failures": [], "structure_from_the_learned_potential": {"cubic_cell_side_angstrom": 14.73, "positions_angstrom": {"As": [[6.964, 0.364, 10.679], [7.401, 3.337, 6.117], [10.306, 13.612, 6.153], [6.71, 0.946, 6.206], [3.33, 14.228, 5.53], [1.041, 10.781, 6.677], [2.218, 1.789, 5.283], [9.231, 10.631, 5.247], [12.184, 3.656, 0.386], [7.258, 7.454, 11.832], [6.121, 8.702, 7.609], [8.497, 11.079, 12.716], [12.728, 11.162, 13.249], [4.664, 0.316, 7.472]], "Ge": [[1.019, 0.96, 9.111], [13.419, 3.59, 2.489], [10.609, 1.248, 3.515], [4.288, 11.136, 3.994], [3.158, 8.56, 10.086], [0.23, 8.114, 12.911], [9.356, 0.117, 11.265], [6.234, 1.696, 12.633], [12.52, 0.439, 13.384], [10.374, 4.378, 5.157], [1.643, 13.184, 7.003], [7.178, 3.121, 3.621], [9.751, 10.902, 7.645], [13.404, 10.915, 5.966], [9.895, 3.62, 9.617], [9.114, 9.119, 1.022], [3.95, 2.296, 3.536], [10.403, 8.561, 4.865], [14.693, 5.637, 13.251], [7.585, 9.716, 10.886], [1.929, 10.587, 4.395], [14.647, 12.322, 12.207], [1.144, 3.945, 2.231], [6.944, 9.861, 5.623]], "Sb": [[13.813, 3.884, 7.436], [7.426, 6.363, 7.722], [3.775, 6.808, 4.241], [8.958, 13.574, 0.227], [4.478, 4.926, 12.849], [2.046, 10.939, 0.536]], "Te": [[7.592, 11.211, 1.438], [14.062, 9.63, 0.226], [3.051, 2.423, 7.761], [5.782, 9.03, 3.399], [7.808, 6.831, 1.062], [6.318, 0.136, 0.038], [13.372, 9.059, 10.993], [10.44, 4.984, 11.773], [11.227, 8.574, 2.429], [9.483, 8.854, 9.25], [5.33, 4.959, 6.446], [6.086, 0.658, 3.608], [5.215, 4.34, 2.384], [10.34, 12.392, 11.337], [12.478, 13.181, 0.347], [12.726, 5.362, 4.266], [8.658, 6.588, 4.998], [10.922, 1.225, 9.501], [12.977, 11.983, 3.645], [3.788, 2.296, 11.93], [5.717, 11.215, 9.851], [12.059, 12.311, 7.826], [10.055, 1.446, 13.436], [14.143, 2.427, 13.852], [2.155, 5.667, 0.601], [1.875, 13.233, 13.605], [7.389, 3.224, 9.376], [3.673, 8.281, 6.8], [2.167, 1.537, 1.804], [7.139, 4.046, 13.335], [0.532, 10.975, 10.044], [12.622, 6.197, 0.079], [1.627, 6.281, 10.18], [10.482, 1.538, 6.142], [0.975, 12.554, 2.883], [5.754, 12.165, 5.851], [1.585, 8.42, 3.051], [5.947, 12.958, 12.067], [1.653, 4.779, 4.688], [2.746, 8.866, 12.812], [13.167, 1.07, 3.047], [11.147, 5.122, 7.772], [13.431, 14.312, 11.076], [8.386, 13.119, 7.932], [5.221, 6.579, 10.365], [12.533, 8.458, 6.397], [10.077, 8.99, 13.326], [12.968, 5.695, 10.892], [9.385, 13.744, 3.023], [14.329, 0.097, 6.97], [14.249, 3.203, 10.16], [2.491, 13.358, 9.49], [9.389, 3.235, 2.25], [4.142, 12.657, 1.903], [5.881, 7.842, 14.078], [0.717, 6.231, 7.563]]}}, "structure_relaxed_by_dft": {"cubic_cell_side_angstrom": 14.785, "positions_angstrom": {"As": [[6.897, 0.258, 10.761], [7.466, 3.382, 6.327], [10.446, 13.769, 6.187], [6.662, 1.026, 6.363], [3.384, 14.343, 5.611], [1.129, 10.842, 6.745], [2.234, 1.891, 5.212], [9.275, 10.625, 5.208], [12.2, 3.697, 0.352], [7.388, 7.467, 11.873], [6.123, 8.841, 7.631], [8.592, 11.18, 12.762], [12.806, 11.182, 13.308], [4.523, 0.531, 7.56]], "Ge": [[0.971, 1.091, 9.116], [13.431, 3.572, 2.44], [10.604, 1.288, 3.504], [4.28, 11.187, 3.982], [3.27, 8.37, 10.055], [0.45, 8.021, 12.889], [9.333, 0.117, 11.313], [6.15, 1.597, 12.745], [12.555, 0.444, 13.477], [10.384, 4.457, 5.144], [1.641, 13.298, 7.047], [7.283, 3.294, 3.708], [9.837, 10.93, 7.585], [13.531, 10.878, 6.052], [9.879, 3.628, 9.66], [9.13, 9.101, 1.028], [4.034, 2.323, 3.529], [10.437, 8.54, 4.808], [0.031, 5.518, 13.196], [7.62, 9.776, 10.94], [1.937, 10.607, 4.442], [14.705, 12.368, 12.242], [1.133, 3.888, 2.192], [6.964, 9.901, 5.582]], "Sb": [[13.844, 4.121, 7.283], [7.399, 6.518, 7.948], [3.766, 6.86, 4.359], [8.934, 13.456, 0.247], [4.319, 4.793, 12.964], [2.17, 11.009, 0.489]], "Te": [[7.527, 11.138, 1.434], [14.27, 9.616, 0.11], [2.917, 2.695, 7.671], [5.687, 9.016, 3.387], [7.882, 6.771, 1.021], [6.41, 0.124, 0.143], [13.729, 8.93, 10.9], [10.423, 5.009, 11.822], [11.307, 8.675, 2.374], [9.499, 8.929, 9.234], [5.412, 5.035, 6.55], [6.204, 0.76, 3.725], [5.244, 4.398, 2.401], [10.381, 12.468, 11.317], [12.484, 13.112, 0.337], [12.743, 5.396, 4.224], [8.625, 6.64, 4.998], [11.008, 1.274, 9.625], [13.05, 12.002, 3.775], [3.621, 2.146, 12.173], [5.688, 11.184, 9.874], [12.186, 12.289, 7.862], [9.987, 1.39, 13.527], [14.229, 2.443, 13.927], [2.182, 5.595, 0.492], [1.876, 13.295, 13.681], [7.371, 3.191, 9.358], [3.668, 8.326, 6.922], [2.212, 1.503, 1.835], [7.094, 3.953, 13.347], [0.687, 11.037, 10.123], [12.816, 6.206, 0.08], [1.925, 5.979, 10.095], [10.428, 1.671, 6.139], [0.936, 12.551, 2.908], [5.786, 12.236, 5.803], [1.453, 8.356, 3.306], [5.922, 12.915, 12.101], [1.536, 4.731, 4.675], [2.921, 8.92, 12.793], [13.154, 1.04, 3.023], [11.095, 5.168, 7.812], [13.54, 14.424, 11.158], [8.469, 13.16, 7.836], [5.371, 6.525, 10.368], [12.547, 8.424, 6.419], [10.128, 9.065, 13.392], [12.896, 5.788, 10.873], [9.409, 13.802, 3.093], [14.337, 0.096, 7.022], [14.221, 3.293, 10.003], [2.466, 13.554, 9.559], [9.488, 3.341, 2.218], [4.099, 12.816, 1.981], [5.939, 7.719, 14.068], [0.45, 6.589, 7.762]]}}, "run_times": ["melt and quench on a learned NEP in LAMMPS, and an anneal on PET-MAD-S 1.6, 6 runs (100 atoms): 1,176 to 1,592 s each on 4 vCPUs (AMD EPYC).", "r²SCAN+rVV10 relaxation in VASP, 6 runs (100 atoms): 568 to 1,984 s each on 16 vCPUs (AMD EPYC, Intel Xeon).", "r²SCAN response to a field in VASP, with no result, 2 runs: 117 to 8,445 s each on 16 vCPUs (AMD EPYC).", "r²SCAN+rVV10 elastic constants in VASP, 6 runs (100 atoms): 879 to 2,001 s each on 16 vCPUs (AMD EPYC).", "HSE06 levels in VASP, 4 runs (100 atoms): 229 to 313 s each on 16 vCPUs (AMD EPYC).", "r²SCAN optical spectrum in VASP, 4 runs (100 atoms): 479 to 1,004 s each on 16 vCPUs (AMD EPYC, Intel Xeon).", "r²SCAN response to a field in VASP, 2 runs (100 atoms): 2,780 to 3,408 s each on 16 vCPUs (AMD EPYC, Intel Xeon).", "r²SCAN+rVV10 force constants in VASP, 2 runs (100 atoms): 700 to 1,342 s each on 16 vCPUs (AMD EPYC)."]}